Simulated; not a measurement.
{"formula": "Hf3CuZn2", "space_group": "P4/mmm", "property": "Bader charges", "method": {"name": "r²SCAN, with Bader's analysis of the density", "program": "our DFT code", "known_error": "In our tests on over 100 crystals, our DFT code's and VASP's mean charges of an element differed by 0.01 e in the median, and by about 0.3 e at most, in perchlorates, where our DFT code's match a calculation with all the electrons."}, "notes": ["Sites are numbered by element in the order of the structure's list, and are given only where an element's atoms differ by 0.05 e or more.", "A Bader charge is not an oxidation state: in a salt it's usually smaller, and in an alloy it also counts how the atoms share the space.", "Our own script averages the atoms' charges, and gives any maximum of the density on a bond between two like atoms of a non-metal or metalloid to those atoms.", "Electrons between the atoms, as in an electride, count as an atom's unless the density has a maximum there.", "The values leave out spin–orbit coupling."], "caution": "The crystal's structure or ground state is in some doubt; see the notes after the results.", "structure": {"cell": {"a": 3.269, "c": 9.752}, "sites": [["Hf", "1a", 0, 0, 0], ["Hf", "2g", 0, 0, 0.3387], ["Cu", "1d", 0.5, 0.5, 0.5], ["Zn", "2h", 0.5, 0.5, 0.1689]], "relaxed_in": "r²SCAN", "starting_structure": "a calculated one from the Alexandria database"}, "values": {"mean_charges_e": {"Hf": 1.15, "Cu": -1.26, "Zn": -1.09}, "charges_of_unlike_sites_e": {"Hf1": 1.07, "Hf2": 1.18}, "mean_basin_volumes_Å3": {"Hf": 16.2, "Cu": 18.1, "Zn": 18.7}}, "ground_state": {"method": "r²SCAN", "program": "our DFT code", "energy_above_hull_meV_per_atom": 54, "magnetic_order": "ferromagnetic", "kind_of_order_is_decided_in_this_method": false}, "notes_on_the_results": {"notes": ["The remaining notes are on the crystal's structure and ground state.", "The magnetic order is undecided, since the lowest states are too close to rank with confidence. DFT often gives a metal weak moments that the real one lacks, so this one's may not be real."]}, "run_times": {"this_property": ["Our DFT code, r²SCAN single point with Bader charges (6 atoms, 968 k-points, spin-polarised): 1.8 min on 4 vCPUs (AMD EPYC)."]}}